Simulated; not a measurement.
{"formula": "Zr5B6", "space_group": "Cmmm", "property": "plasma frequency and Fermi velocity", "method": {"name": "r²SCAN", "program": "The DFT code and BoltzTraP2 26.3.1", "known_error": "In our tests on 28 metals, its plasma frequencies missed the measured ones by 13% in the median and were mostly too high, most of all in the magnets Fe and FeSn, at 1.7 and 2.6 times the measured."}, "notes": ["BoltzTraP2 interpolated the bands from 384 irreducible k-points. The sums over the Fermi surface are at 300 K, without spin–orbit coupling. The plasma frequency is Drude's, unscreened. All electrons are taken to have one mean free path λ, which isn't calculated. Correlations that make electrons heavier are left out.", "These are the figures of the magnetic order that is given, and can change much with that order."], "structure": {"cell": {"a": 3.218, "b": 24.368, "c": 3.548}, "sites": [["Zr", "2a", 0, 0, 0], ["Zr", "4i", 0, 0.3886, 0], ["Zr", "4j", 0, 0.1953, 0.5], ["B", "4i", 0, 0.2696, 0], ["B", "4j", 0, 0.0765, 0.5], ["B", "4j", 0, 0.462, 0.5]], "relaxed_in": "r²SCAN", "starting_structure": "a calculated one from the Alexandria database"}, "values": {"plasma_frequency_eV": 3.63, "rms_fermi_velocity_1e5_m_per_s": 3.94, "resistivity_times_mean_free_path_1e-16_ohm_m2": 16.8, "lowest_plasma_frequency_eV": 1.68, "highest_plasma_frequency_eV": 5.4, "resistivity_times_mean_free_path_along_best_axis_1e-16_ohm_m2": 8.12, "resistivity_times_mean_free_path_along_worst_axis_1e-16_ohm_m2": 66.6}, "ground_state": {"method": "r²SCAN", "program": "dft", "energy_above_hull_meV_per_atom": 49, "magnetic_order": "antiferromagnetic"}, "notes_on_the_results": {"notes": ["The plasma frequency is 5.40 eV along a, 2.77 along c and 1.68 along b, with a root mean square of 3.63. On their own k-mesh, these sums have 0.41 states per eV and atom at the Fermi level.", "The resistivity times λ is 8.12 × 10⁻¹⁶ Ω m² along a, 24.6 along c and 66.6 along b, with a harmonic mean of 16.8.", "The remaining notes are on the crystal's structure and ground state.", "Each spin is spread over several atoms or lies between them. The spin density's absolute value adds up to 1.13 μB per formula unit, and the moments within atomic spheres, without their signs, to 0.44. The state that counts as parallel spins has a net moment of 0.98 μB per formula unit. DFT often gives a metal weak moments that the real one lacks, so this one's may not be real."]}, "run_times": {"this_property": ["r²SCAN single point with band energies (22 atoms, 440 k-points, bands at 72 k-points, spin-polarised): 5.0 min on 4 vCPUs (Intel Xeon).", "r²SCAN single point with band energies, 4 runs (22 atoms, 440 k-points, spin-polarised): from 1.9 min to 5.1 min (both of those: bands at 320 k-points) on 16 vCPUs (Intel Xeon), summing to 12 min.", "BoltzTraP2, band interpolation and Boltzmann transport, 3 runs (22 atoms): from 10 s (18 bands, 72 irreducible k-points) to 16 s (20 bands, 384 irreducible k-points) on 4 vCPUs (AMD EPYC), summing to 38 s.", "Together these used 3.7 vCPU-hours."]}}